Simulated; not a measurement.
{"formula": "InGa3O6", "space_group": "P-1", "property": "point defect", "of": {"defect": "Ga on In's site"}, "method": {"name": "DD-RSH-CAM supercell at one k-point, with the atoms held where r²SCAN left them after a search in PBEsol, and corrected for its size", "program": "VASP 6.6.1, with our DFT code for the band gap and the permittivities, and pydefect 0.10.1 for the correction", "known_error": "This sort of defect wasn't checked systematically, but donors' levels deeper than 0.1 eV were 0.4 eV from measured ones on average, and anion vacancies' 0.2 eV."}, "notes": ["Charges from +2 to −2 were calculated, in a supercell of 80 atoms whose images lie 9.7 Å apart. There, at one mean-value k-point, away from Γ, VASP relaxed 15 defect structures with PBEsol, and then, with r²SCAN, the best at each charge that the defect held. A relaxation stops, often at its first step in the second functional, once it is predicted to gain under 4 meV more in the first or 8 meV in the second, and that gain is counted. One that runs out of steps may have up to 50 meV left. The size correction (after Kumagai and Oba) uses a static permittivity of 9.4 to 12.1 by axis.", "An electron that might trap itself beside it wasn't sought. This Ga has no valence electron left to give once the defect's charge is 0, so at +2 the further holes are on the host's atoms, some of which may have formed a new bond. Only the nearest neighbours are listed, so longer bonds may be left out.", "The remaining notes are on the crystal's structure and ground state.", "The gap in r²SCAN is typically 20 to 30% too narrow, by our tests."], "caution": "Some of these results are doubtful; see the notes after them.", "structure": {"cell": {"a": 6.289, "b": 6.498, "c": 6.677, "alpha": 72, "beta": 61.95, "gamma": 75.79}, "sites": [["In", "2i", 0.0768, 0.3118, 0.195], ["Ga", "2i", 0.1081, 0.1729, 0.7089], ["Ga", "2i", 0.4052, 0.8117, 0.2941], ["Ga", "2i", 0.4222, 0.6883, 0.8169], ["O", "2i", 0.0628, 0.6664, 0.0614], ["O", "2i", 0.1295, 0.9665, 0.2635], ["O", "2i", 0.2392, 0.3233, 0.4042], ["O", "2i", 0.3013, 0.6778, 0.6035], ["O", "2i", 0.3683, 0.0101, 0.7688], ["O", "2i", 0.4555, 0.3527, 0.9321]], "relaxed_in": "r²SCAN", "starting_structure": "an ordered model of a disordered alloy, made by putting other elements into a structure from the Materials Project or the Crystallography Open Database and relaxing it with the learned potential PET-OMat"}, "values": {"host_band_gap_eV": 5.22, "stable_charges": [2, 1, 0], "transition_levels": [{"charges": "+2/+1", "above_valence_band_eV": 0.8, "below_conduction_band_eV": 4.42}, {"charges": "+1/0", "above_valence_band_eV": 1.4, "below_conduction_band_eV": 3.82}]}, "ground_state": {"method": "r²SCAN", "program": "our DFT code", "energy_above_hull_meV_per_atom": 12, "magnetic_order": "none"}, "notes_on_the_results": {"notes": ["VASP then ran DD-RSH-CAM on three of the defect's structures and on the perfect cell, with the atoms held. Those are the states that were stable in r²SCAN or might become so, and the hybrid hasn't tested any other charge. The valence-band top is the perfect cell's highest level, moved by r²SCAN's step from its k-point to the true top, and the gap of 5.2 eV is DD-RSH-CAM's by our DFT code. DD-RSH-CAM's share of exact exchange falls from 100% at short range to 26% at long range, which is the inverse of the crystal's electronic permittivity, and is half way between at 0.3 Å.", "As the Fermi level rises through the gap, the defect's charge goes from +2 to +1, then 0. (+2/+1) lies 0.80 eV above the valence-band top and 4.42 eV below the conduction-band bottom. (+1/0) lies 1.40 eV above the valence-band top and 3.82 eV below the conduction-band bottom. No negative state was found to be stable in the gap.", "Counting from the valence-band top, the study from r²SCAN's energies, in HSE06's gap of 3.8 eV, has (+1/0) at 0.78 eV. That puts (+1/0) 2.98 eV below HSE06's conduction-band bottom. That study's energy at a charge of +1 isn't plain r²SCAN's, whose self-interaction tends to spread a carrier. The trapped hole's energy is taken from its orbital, as calculated in the same structure without that carrier.", "At a charge of 0, it has 6 O at 1.96 to 2.09 Å, where In had 6 O at 2.11 to 2.22 Å. At a charge of +1, with one unpaired electron and 87% of the atoms' spin on two O, it has 6 O at 1.94 to 2.11 Å, where In had 6 O at 2.11 to 2.22 Å. At a charge of +2, it has 5 O at 1.85 to 2.03 Å, where In had 6 O at 2.11 to 2.22 Å, and lies 0.3 Å off the site, and one O atom has moved 1.6 Å off its site.", "At a charge of +2, DD-RSH-CAM leaves a force of 1.3 eV/Å, net of any in the perfect cell, on an atom, so that state might gain up to some tenths of an eV by relaxing. With self-interaction taken out, the study in r²SCAN traps a hole 0.78 eV from the valence-band top, at a charge of +1. Methods can differ by half an eV or more on such a carrier, even on one structure.", "In the study in r²SCAN, the last hole at a charge of +2 is bound hardly more deeply, if at all, than one that traps itself in the perfect crystal, which gains 0.55 eV with its self-interaction avoided. So it may belong or pass to the host, and that charge may not be stable. In our tests on nine oxides of Zn, Cd or main-group metals, DD-RSH-CAM's gap was always wider than the measured one, by 0.7 eV on average. So this gap may be too wide, and levels may lie nearer one edge or both than is given."]}, "run_times": {"this_property": ["Our DFT code, r²SCAN DFPT permittivity and Born charges with their ground state (20 atoms, 80 k-points, 80-point k-mesh for the density and further k-points of its own for the field's response): 96 s on 16 vCPUs (AMD EPYC).", "Our DFT code, RPA@r²SCAN dielectric matrix at one q-point with its ground state (20 atoms, 4 k-points, 949 empty bands, 150 eV screening cutoff): 23 s on 16 vCPUs (AMD EPYC).", "Our DFT code, DD-RSH-CAM single point (20 atoms, 48 k-points): 2.4 min on 16 vCPUs (AMD EPYC).", "Our DFT code, DD-RSH-CAM's screened stand-in single point with band energies (20 atoms, 48 k-points, bands at 3 k-points): 2.6 min on 16 vCPUs (AMD EPYC).", "Our DFT code, r²SCAN single point (20 atoms, 48 k-points): 10 s on 4 vCPUs (AMD EPYC).", "Our DFT code, HSE06 single point with band energies (20 atoms, 48 k-points, bands at 3 k-points): 2.9 min on 16 vCPUs (AMD EPYC).", "Our DFT code, r²SCAN single point with band energies (20 atoms, 100 k-points, bands at 4 k-points): 9 s on 16 vCPUs (AMD EPYC).", "Our DFT code, r²SCAN DFPT Γ-point phonons, permittivity and Born charges with their ground state (20 atoms, 80 k-points, 80-point k-mesh for the density and further k-points of its own for the field's response): 2.5 min on 16 vCPUs (AMD EPYC).", "pydefect, finite-size charge corrections, 23 runs: 2 to 5 s each on 4 vCPUs, summing to 61 s.", "Its runs, timed or not, include those on the perfect crystal, and the semilocal search for the defect's structures."]}}